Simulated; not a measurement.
{"formula": "RbPuSnCl6", "space_group": "P312", "property": "magnetic ground state among collinear orders", "method": {"name": "r²SCAN+rVV10", "program": "dft", "known_error": "On compounds of Ce, Yb and the actinides in our tests, it told rightly whether a magnet has a net moment or is an antiferromagnet in 29 of 41, and gave moments to 30 of 43 that have no magnetic order."}, "notes": ["The moments are spins alone, and a site's is that within a sphere whose radius is about 0.4 of its atom's shortest bond.", "The values with spin–orbit coupling rest on a further run, with no atom moved and the spins started along c. All the others leave it out. A small change in an actinide's spin doesn't show that the coupling matters little.", "A partly filled 5f shell has several states in r²SCAN, and a calculation can end in one that is up to 0.1 eV per atom above the lowest, with another gap and another ranking of the magnetic orders.", "The moments on plutonium are the spins alone, without the orbital moment, which opposes the spin and is usually as large or larger. The real moments on plutonium, and their order, may be quite different, or they may vanish. With five 5f electrons plutonium's real moment is about 1 μB at most, and with six it is zero, so a larger spin here doesn't mean a larger real moment.", "r²SCAN puts the filled 5f levels of plutonium too high and the empty ones too low, so the real gap may be much wider than r²SCAN's, as it was by 1.5 to 2 eV in our tests of three dioxides.", "With spin–orbit coupling a gap in r²SCAN+rVV10 is usually too narrow, so it needn't be nearer the real one than the gap without."], "caution": "Some of these results are doubtful; see the notes after them.", "values": {"magnetic_order": "ferromagnetic", "kind_of_order_is_decided_in_this_method": false, "net_moment_μB_per_formula_unit": 5.0, "magnetisation_T": 0.19, "site_moments_μB": {"Pu": 4.71}, "with_spin_orbit": {"sizes_of_spin_moments_μB": {"Pu": 4.54}, "net_spin_moment_μB_per_formula_unit": 4.86}, "without_it_on_the_same_k_points": {"sizes_of_spin_moments_μB": {"Pu": 4.71}, "net_spin_moment_μB_per_formula_unit": 5.0}, "list_of_orders_from_another_structure_or_filling": [{"order": "spins opposed in all of the Pu–Pu pairs at 6.54 Å, none at 7.29 Å and none at 7.38 Å", "energy_meV_per_magnetic_atom": 0.0}, {"order": "parallel spins", "energy_meV_per_magnetic_atom": 0}, {"order": "spins opposed in none of the Pu–Pu pairs at 6.54 Å, none at 7.29 Å and all at 7.38 Å", "energy_meV_per_magnetic_atom": 0.1}, {"order": "spins opposed in all of the Pu–Pu pairs at 6.54 Å, none at 7.29 Å and all at 7.38 Å", "energy_meV_per_magnetic_atom": 0.1}]}, "structure": {"cell": {"a": 7.354, "c": 6.536}, "sites": [["Rb", "1a", 0, 0, 0], ["Pu", "1d", "1/3", "2/3", 0.5], ["Sn", "1f", "2/3", "1/3", 0.5], ["Cl", "6l", 0.0108, 0.3769, 0.2664]], "relaxed_in": "r²SCAN+rVV10", "starting_structure": "a calculated one from the Alexandria database"}, "ground_state": {"method": "r²SCAN+rVV10", "program": "dft", "energy_above_hull_meV_per_atom": 74}, "notes_on_the_results": {"notes": ["By their coarse meshes of k-points, the list's energies can be several meV off.", "The runs in the list of orders had another structure, spin state or filling of the orbitals than the ground state, so their energies don't measure the coupling of its spins.", "The lowest orders that were compared lie within 1 meV per magnetic atom of each other, so in this method the crystal would order only below about 10 K, if at all, unless other pairs of spins couple more strongly.", "The magnetic order is undecided, since the lowest states are too close to rank with confidence. One of them has opposed spins and no net moment, and the values are for another.", "This is the lowest state found from 15 collinear starts. The list's distances and energies, per Pu, are from rougher runs with fewer k-points, on one structure close to the final one. With the two compared states relaxed and with the full k-points, the best other state lies within 0.1 meV per Pu of it. The list leaves out further states, from +0.2 up.", "Parallel spins gain 303 meV per Pu on leaving the crystal's symmetry, under which the electrons share a degenerate level's orbitals equally. That comes from filling some of those orbitals rather than others, together with the distortion, and mostly from the filling if the atoms hardly move.", "Spin–orbit coupling, which the search of orders leaves out, splits an f shell's levels by itself, so the real crystal may gain nothing by distorting.", "A distortion to a lower symmetry strains the crystal by up to 1.3% and shifts atoms by up to 0.07 Å, which is averaged out in the structure that is given. Before that averaging, Pu has 6 Cl (2 at 2.71, 2 at 2.72 and 2 at 2.75 Å)."]}}